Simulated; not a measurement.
{"formula": "Ba7Ca2Mn3Cr2O20", "space_group": "C2/m", "property": "magnetic ground state among collinear orders", "method": {"name": "r²SCAN+U (U = 1.7 eV on Mn and 1 eV on Cr)", "program": "dft", "known_error": "On oxides and halides with a U in our tests, it told rightly whether a magnet has a net moment or is an antiferromagnet in 158 of 184, missed measured ordered moments by 0.3 μB on average, and gave an order to 10 of 11 that really have none. Its competing phases and elements may have used one too. Put on one zero, their energies agreed within 0.13 meV per atom in nine of ten, but about one magnetic run in fifty ended in another state."}, "notes": ["The moments are spins alone, and a site's is that within a sphere whose radius is about 0.4 of its atom's shortest bond.", "A label such as Mn1 counts that element's sites, in the structure's order.", "In our tests on oxides, the gap in r²SCAN with a U missed measured ones by 0.5 eV on average, and was about as often too wide as too narrow.", "With a U, an order of the d orbitals can distort a crystal far more than it really does."], "caution": "Some of these results are doubtful; see the notes after them.", "structure": {"cell": {"a": 10.091, "b": 5.83, "c": 17.488, "beta": 101.14}, "sites": [["Ba", "2a", 0, 0, 0], ["Ba", "4i", 0.1456, 0, 0.437], ["Ba", "4i", 0.2271, 0, 0.6801], ["Ba", "4i", 0.388, 0, 0.1652], ["Ca", "4i", 0.0739, 0, 0.2235], ["Mn", "2d", 0, 0.5, 0.5], ["Mn", "4i", 0.4508, 0, 0.3529], ["Cr", "4i", 0.303, 0, 0.909], ["O", "4i", 0.1317, 0, 0.8743], ["O", "4i", 0.278, 0, 0.293], ["O", "4i", 0.3289, 0, 0.0059], ["O", "4i", 0.3769, 0, 0.5698], ["O", "8j", 0.0072, 0.2708, 0.293], ["O", "8j", 0.0966, 0.2804, 0.5698], ["O", "8j", 0.1289, 0.2649, 0.1271]], "relaxed_in": "r²SCAN+U (U = 1.7 eV on Mn and 1 eV on Cr)", "starting_structure": "a calculated one from the Materials Project"}, "values": {"magnetic_order": "antiferromagnetic", "kind_of_order_is_decided_in_this_method": true, "net_moment_μB_per_formula_unit": 0.0, "site_moments_μB": {"Mn1": [2.56, -2.56], "Mn2": [2.52, -2.52], "Cr": [0.76, -0.76]}, "list_of_orders": [{"order": "the ground state's order (spins opposed in all of the Mn1–Mn2 pairs at 2.54 Å, 1/3 of the Cr–Cr pairs at 4.59 Å and 2/3 of the Cr–Mn2 pairs at 5.61 Å)", "energy_meV_per_magnetic_atom": -10.1}, {"order": "spins opposed in all of the Mn1–Mn2 pairs at 2.54 Å, 2/3 of the Cr–Cr pairs at 4.59 Å and 1/3 of the Cr–Mn2 pairs at 5.61 Å", "energy_meV_per_magnetic_atom": -9.9}, {"order": "spins opposed in all of the Mn1–Mn2 pairs at 2.54 Å, 2/3 of the Cr–Cr pairs at 4.59 Å and 2/3 of the Cr–Mn2 pairs at 5.61 Å", "energy_meV_per_magnetic_atom": -9.8}, {"order": "Cr opposed to Mn (spins opposed in none of the Mn1–Mn2 pairs at 2.54 Å, none of the Cr–Cr pairs at 4.59 Å and all of the Cr–Mn2 pairs at 5.61 Å)", "energy_meV_per_magnetic_atom": -0.3}, {"order": "parallel spins", "energy_meV_per_magnetic_atom": 0}]}, "ground_state": {"method": "r²SCAN+U", "program": "dft", "energy_above_hull_meV_per_atom": 0}, "notes_on_the_results": {"notes": ["By their coarse meshes of k-points, the list's energies can be several meV off.", "The crystal's relaxation began in space group R-3m with 34 atoms in the primitive cell, and didn't keep that symmetry.", "Spins are opposed in all of the Mn1–Mn2 pairs at 2.52 Å.", "This is the lowest state found from 36 collinear starts. The list's distances and energies, per Mn or Cr atom, are from rougher runs with fewer k-points, on the structure relaxed from parallel spins. With the two compared states relaxed and with the full k-points, this state lies 11.3 meV per Mn or Cr atom below parallel spins. The list leaves out further states, from −9.8 up.", "The electrons with a U may settle in several states, and this is the lowest that a search found in this cell. The orbitals with a U have less symmetry than the starting structure, and the atoms were free to follow. A run that starts from free atoms' orbitals, with high parallel spins, ends instead in a metal. That lies 6 meV per atom above the lowest state that a search of the orbitals finds, with both on a starting guess that a learned potential had relaxed and DFT hadn't."]}}